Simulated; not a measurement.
{"formula": "LuCuO3", "space_group": "Pnma", "property": "magnetic ground state among collinear orders", "method": {"name": "r²SCAN", "program": "dft", "known_error": "On insulators without a U in our tests, it told rightly whether a magnet has a net moment or is an antiferromagnet in 124 of 135, missed measured ordered moments by 0.4 μB on average, and gave an order to 9 of 22 that really have none. Its competing phases and elements may have used one too. Put on one zero, their energies agreed within 0.13 meV per atom in nine of ten, but about one magnetic run in fifty ended in another state."}, "caution": "Some of these results are doubtful; see the notes after them.", "structure": {"cell": {"a": 6.124, "b": 6.878, "c": 5.133}, "sites": [["Lu", "4c", 0.1036, 0.25, 0.4763], ["Cu", "4a", 0, 0, 0], ["O", "4c", 0.4499, 0.25, 0.6274], ["O", "8d", 0.1544, 0.5522, 0.7026]], "relaxed_in": "r²SCAN", "starting_structure": "a calculated one from the Open Quantum Materials Database"}, "values": {"magnetic_order": "none", "kind_of_order_is_decided_in_this_method": true, "net_moment_μB_per_formula_unit": 0.0}, "ground_state": {"method": "r²SCAN", "program": "dft", "energy_above_hull_meV_per_atom": 47}, "notes_on_the_results": {"notes": ["Learned potentials relaxed some other structures of this formula and put them higher, and DFT didn't calculate them, so one may still be lower.", "No lower state came from starting with parallel or opposed spins.", "In r²SCAN, a gap as narrow as this crystal's is often half the real one, or less."]}}